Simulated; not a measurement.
{"formula": "CaLaIr", "space_group": "Pnma", "property": "relaxed structure and formation energy", "method": {"name": "r²SCAN", "program": "our DFT code", "known_error": "On alloys and other crystals with few anions or none in our tests, it missed measured formation enthalpies by 0.05 eV per atom and volumes by 1.5% on average. Its competing phases and elements may have used any of our builds. Put on one zero, their energies agreed within 0.13 meV per atom in nine of ten, but about one magnetic run in fifty ended in another state."}, "notes": ["A learned potential took the relaxation's first steps, and DFT finished it. No distortion of lower symmetry was looked for, except any that an order of spins or orbitals brings, so the crystal may be unstable against one.", "The values with spin–orbit coupling rest on a further run, with no atom moved. All the others leave it out. In our tests on six compounds, our DFT code and VASP differed by 0.01 eV per atom on average in the coupling's effect on the formation energy.", "The hull is built from a list of measured and predicted phases of these elements, in the same method. Most of those were relaxed by a learned potential and then loosely by DFT, which in a few left the potential's cell as it was.", "In our tests the cohesive energies of 22 transition metals missed by 0.4 eV per atom on average, and a compound carries its elements' errors in proportion.", "The states at the Fermi level are averaged over about 0.1 eV.", "The formation energy is relative to fcc Ca, double hcp La and fcc Ir.", "Our list of phases has no other structure of this formula, so none was compared."], "values": {"formation_energy_eV_per_atom": -0.545, "energy_above_hull_meV_per_atom": 16, "cohesive_energy_eV_per_atom": 4.92, "band_gap_eV": 0.0, "states_at_fermi_level_per_eV_per_atom": 0.35, "unenhanced_sommerfeld_coefficient_mJ_per_K2_per_mol_of_atoms": 0.82, "density_g_per_cm3": 7.67, "volume_Å3_per_atom": 26.78, "magnetic_order": "none", "formation_energy_with_spin_orbit_eV_per_atom": -0.521, "band_gap_with_spin_orbit_eV": 0.0, "states_at_fermi_level_with_spin_orbit_per_eV_per_atom": 0.38, "dimensions_of_bonding": 3, "is_polar": false, "nearest_neighbours_Å": {"La–Ir": 2.8, "Ca–Ir": 3.18}, "neighbours": {"Ca": "5 Ir (1 at 3.18, 2 at 3.32 and 2 at 3.45 Å), 6 La at 3.53 to 3.78 Å and 2 Ca at 3.68 Å", "La": "4 Ir (2 at 2.80, 1 at 2.96 and 1 at 3.15 Å), 6 Ca at 3.53 to 3.78 Å and 2 La at 3.68 Å", "Ir": "4 La (2 at 2.80, 1 at 2.96 and 1 at 3.15 Å) and 5 Ca (1 at 3.18, 2 at 3.32 and 2 at 3.45 Å)"}, "lowest_mixture_of_other_formulas": [{"formula": "Ca3La2Ir2", "space_group": "C2/m", "share_of_atoms": 0.778, "formation_energy_eV_per_atom": -0.493, "structure_is_from": "Alexandria"}, {"formula": "LaIr", "space_group": "P6_3/mmc", "share_of_atoms": 0.222, "formation_energy_eV_per_atom": -0.8, "structure_is_from": "Alexandria"}], "energy_above_that_mixture_meV_per_atom": 16}, "structure": {"cell": {"a": 8.145, "b": 4.486, "c": 8.797}, "sites": [["Ca", "4c", 0.0179, 0.25, 0.1647], ["La", "4c", 0.1606, 0.25, 0.573], ["Ir", "4c", 0.2754, 0.25, 0.8928]], "relaxed_in": "r²SCAN", "before_relaxation": {"source": "a guess, made by putting other elements into another crystal's structure, and relaxing or resizing it with learned potentials", "space_group": "Pnma", "cell": {"a": 7.727, "b": 4.594, "c": 8.781}, "sites": [["Ca", "4c", 0.0181, 0.25, 0.1697], ["La", "4c", 0.1556, 0.25, 0.5767], ["Ir", "4c", 0.2723, 0.25, 0.8925]]}}, "notes_on_the_results": {"notes": ["No lower state came from starting with parallel or opposed spins."]}, "run_times": {"relaxation_and_ground_state": ["The learned potential PET-MAD, first guess at the structure, which DFT may not use (12 atoms): 15 s on 4 vCPUs (AMD EPYC).", "Our DFT code, r²SCAN single point, 8 runs (12 atoms): from 17 s (96 k-points, light settings) to 54 s (108 k-points, spin-polarised, light settings) on 4 vCPUs (AMD EPYC), summing to 4.4 min.", "Our DFT code, r²SCAN single point, 4 runs: from 12 s (12 atoms, 108 k-points, spin-polarised, light settings) to 25 s (24 atoms, 48 k-points, spin-polarised, light settings) on 16 vCPUs (AMD EPYC), summing to 68 s.", "Our DFT code, r²SCAN relaxation (12 atoms, 144 k-points, 6 steps): 18 s on 16 vCPUs (AMD EPYC).", "Our DFT code, r²SCAN single point with band energies (12 atoms, 160 k-points, bands at 156 k-points): 19 s on 16 vCPUs (AMD EPYC).", "Our DFT code, r²SCAN single point with density of states (12 atoms, 72 k-points, 576-point k-mesh for the density of states): 24 s on 16 vCPUs (AMD EPYC).", "Our DFT code, r²SCAN+SOC single point with density of states (12 atoms, 72 k-points, 576-point k-mesh for the density of states): 68 s on 16 vCPUs (AMD EPYC).", "Together these used 71 vCPU-minutes."]}}